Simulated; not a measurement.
{"formula": "Cs2Cr(SO4)2·6H2O", "space_group": "P2_1/c", "property": "surface energy and band edges", "of": {"face": "(1 0 -2)", "termination": "H, with O at 0.27 Å, half a plane of H at 0.60 Å, half a plane of H at 0.76 Å, H at 1.26 Å and O at 1.56 Å beneath it as cut"}, "method": {"name": "r²SCAN+U (U = 1 eV on Cr) on a slab, with HSE06 for the band edges that are marked so", "program": "dft", "known_error": "Magnets with a gap are untested, and on ten faces of other crystals ionisation energies were on average 0.8 eV too low in r²SCAN and 0.4 eV off in HSE06, and up to 1.7 and 1.1 too low. No slab in those tests had a U."}, "notes": ["The slab was started in the crystal's magnetic order, and no other was tried at the face.", "The band edges are the crystal's own, and leave out the face's states in the gap.", "The moments are sizes, for each element's outermost atoms, however deep those lie. Each is within a sphere whose radius is about 0.4 of its atom's shortest bond, so a change in that bond at the face changes the value by that alone.", "The cut isn't flat, but goes round some atoms.", "The cut breaks 4.6 Cs–O (3.20 to 3.26 Å) and 2.3 Cr–O (2.43 Å) bonds per nm², besides 6.9 H···O (1.72 to 1.77 Å) hydrogen bonds, for the two new faces together.", "In the slab's middle, the orbitals that have a U started from the crystal's own filling. Near its faces they went on from a thinner slab's, which had started from that too. The free atoms were slightly shaken. The outer ions' other fillings weren't searched, and one may lie lower.", "The slab is bare and stoichiometric. A learned potential (PET-OMat) chose its cut and starting positions, from which r²SCAN+U relaxed it, with its middle held. A reconstruction may have been missed.", "The remaining notes are on the crystal's structure and ground state.", "In our tests on oxides, the gap in r²SCAN with a U missed measured ones by 0.5 eV on average, and was about as often too wide as too narrow.", "r²SCAN+U can choose the wrong magnetic order, or give one to a crystal that really has none."], "caution": "Some of these results are doubtful; see the notes after them.", "structure": {"cell": {"a": 6.326, "b": 12.876, "c": 9.513, "beta": 105.87}, "sites": [["Cs", "4e", 0.3529, 0.1455, 0.6179], ["Cr", "2a", 0, 0, 0], ["H", "4e", 0.0256, 0.6912, 0.6815], ["H", "4e", 0.0843, 0.6044, 0.7999], ["H", "4e", 0.0869, 0.1264, 0.2271], ["H", "4e", 0.31, 0.6422, 0.5321], ["H", "4e", 0.3196, 0.0966, 0.2006], ["H", "4e", 0.3338, 0.5685, 0.4058], ["S", "4e", 0.265, 0.6432, 0.1194], ["O", "4e", 0.0014, 0.1182, 0.8006], ["O", "4e", 0.0576, 0.6742, 0.1532], ["O", "4e", 0.1624, 0.1092, 0.1526], ["O", "4e", 0.2171, 0.5787, 0.9864], ["O", "4e", 0.2912, 0.5697, 0.498], ["O", "4e", 0.3896, 0.7372, 0.1007], ["O", "4e", 0.4023, 0.5814, 0.2442]], "relaxed_in": "r²SCAN+U (U = 1 eV on Cr)", "starting_structure": "a measured one from the Crystallography Open Database", "slab": {"atoms": 310, "thickness_A": 21.3, "surface_cell": {"a": 12.88, "b": 13.59, "gamma": 90.0}}}, "values": {"surface_energy_J_per_m2": 0.19, "ionisation_energy_eV": 3.48, "electron_affinity_eV": 1.16, "ionisation_energy_hse06_eV": 4.48, "electron_affinity_hse06_eV": 0.5, "gap_at_face_eV": 2.03, "empty_surface_states_below_conduction_bottom_eV": 0.28, "tensile_surface_stress_averaged_over_directions_N_per_m": 0.4, "outer_atoms_move_out_from_slab_middle_A": {"H": 0.26}, "moment_within_spheres_of_topmost_atoms_μB": {"Cr": 3.11}, "their_moment_within_spheres_in_the_crystal_μB": {"Cr": 3.19}}, "ground_state": {"method": "r²SCAN+U", "program": "dft", "energy_above_hull_meV_per_atom": 31, "magnetic_order": "ferromagnetic", "kind_of_order_is_decided_in_this_method": false}, "notes_on_the_results": {"notes": ["Relaxing moves H atoms by up to 1.8 Å, so the values are of a face that has rearranged, and may no longer end as it was cut.", "The lowest of the face's empty states lies only 1.44 eV under the vacuum level, and so may reach well outside the face.", "In HSE06 the crystal and the slab may have their open shells in different states, so its band edges are less sure.", "Another cut of this face gives 0.21 J/m².", "The remaining notes are on the crystal's structure and ground state.", "The magnetic order is undecided, since the lowest states are too close to rank with confidence."]}, "run_times": {"this_property": ["The learned potential PET-OMat, first guess at the structure, which DFT may not use (62 atoms): 10 s on 4 vCPUs (Intel Xeon).", "The learned potential PET-OMat, screening and relaxations of candidate slabs, 5 runs: from 12 s (at most 96 atoms) to 37 min (at most 200 atoms, 14 faces) on 16 vCPUs, summing to 52 min.", "r²SCAN+U relaxation in a fixed cell, 8 runs (spin-polarised): from 2.1 min (62 atoms, 24 k-points, 6 steps) to 18 min (186 atoms, 4 k-points, cell with vacuum, 17 steps) on 16 vCPUs (Intel Xeon), summing to 54 min.", "r²SCAN+U relaxation in a fixed cell, 2 runs (310 atoms, 4 k-points, spin-polarised, cell with vacuum): 15 min (7 steps) and 39 min (18 steps) on 32 vCPUs (Intel Xeon).", "r²SCAN+U single point, 13 runs (spin-polarised): from 32 s (62 atoms, 4 k-points, cell with vacuum) to 14 min (310 atoms, 4 k-points, cell with vacuum) on 16 vCPUs (Intel Xeon), summing to 55 min.", "r²SCAN+U single point with band energies, 4 runs (spin-polarised): from 26 s (62 atoms, 12 k-points, bands at 1 k-point) to 38 min (310 atoms, 4 k-points, bands at 14 k-points, cell with vacuum) on 16 vCPUs (Intel Xeon), summing to 75 min.", "HSE06 single point with band energies (62 atoms, 12 k-points, bands at 1 k-point, spin-polarised): 95 s on 32 vCPUs (Intel Xeon).", "HSE06 single point, 2 runs (186 atoms, 1 k-point, spin-polarised, cell with vacuum): 23 to 45 min each on 32 vCPUs.", "HSE06 single point (62 atoms, 4 k-points, spin-polarised, cell with vacuum): 44 min on 16 vCPUs (Intel Xeon).", "Together these used 141 vCPU-hours.", "These runs were for 4 cuts of its faces together."]}}